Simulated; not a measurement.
{"formula": "CsLiAs", "space_group": "C2/m", "property": "electric field gradients and quadrupole couplings", "method": {"name": "r²SCAN+rVV10", "program": "dft", "known_error": "In our tests on 74 crystals, 83 quadrupole couplings of various elements lay typically 10% from the measured ones, and within 25% four times in five, though small ones can be far off."}, "notes": ["The gradients are for atoms at rest. Vzz is the tensor's principal value of largest size. A coupling is the size of eQVzz/h, for the isotope's tabulated quadrupole moment Q (Stone, IAEA, INDC(NDS)-0833, 2021)."], "caution": "The crystal's structure or ground state is in some doubt; see the notes after the results.", "values": {"sites": {"Cs": {"Vzz_1e21_V_per_m2": -5.26, "asymmetry": 0.74, "isotope": "133Cs", "quadrupole_coupling_size_MHz": 0.436, "highest_NQR_line_MHz": 0.088}, "Li": {"Vzz_1e21_V_per_m2": 0.2, "asymmetry": 0.03, "isotope": "7Li", "quadrupole_coupling_size_MHz": 0.197, "highest_NQR_line_MHz": 0.099}, "As": {"Vzz_1e21_V_per_m2": 31.2, "asymmetry": 0.07, "Vzz_axis": "towards a neighbouring As", "isotope": "75As", "quadrupole_coupling_size_MHz": 235, "highest_NQR_line_MHz": 117}}}, "structure": {"cell": {"a": 6.01, "b": 7.533, "c": 7.729, "beta": 98.67}, "sites": [["Cs", "4i", 0.2242, 0, 0.3469], ["Li", "4g", 0, 0.2067, 0], ["As", "4i", 0.324, 0, 0.8808]], "relaxed_in": "r²SCAN+rVV10", "starting_structure": "a calculated one from the Alexandria database"}, "ground_state": {"method": "r²SCAN+rVV10", "program": "dft", "energy_above_hull_meV_per_atom": 59, "magnetic_order": "none"}, "notes_on_the_results": {"notes": ["By Löwdin's projections, As's p orbital along the axis of Vzz holds 0.97 electrons, and the two across it 1.54 each on average. These counts move charge from anions to cations, so they compare only between sites with like neighbours, and to about 0.03 electron. In our tests such counts followed large changes of a gradient, but not always those of about 10%.", "The remaining notes are on the crystal's structure and ground state.", "At its size, the gap in r²SCAN+rVV10 is typically 20 to 40% too narrow, by our tests, and can be under half the real one."]}, "run_times": {"this_property": ["r²SCAN+rVV10 single point with electric field gradients (6 atoms, 240 k-points): 18 s on 4 vCPUs (Intel Xeon).", "r²SCAN+rVV10 single point (6 atoms, 240 k-points): 19 s on 4 vCPUs (Intel Xeon).", "Together these used 2.5 vCPU-minutes."]}}